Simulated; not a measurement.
{"formula": "LuRh3B2", "space_group": "P6/mmm", "property": "electric field gradients and quadrupole couplings", "method": {"name": "r²SCAN", "program": "dft", "known_error": "In our tests on 74 crystals, 83 quadrupole couplings of various elements lay typically 10% from the measured ones, and within 25% four times in five, though small ones can be far off."}, "notes": ["The gradients are for atoms at rest. Vzz is the tensor's principal value of largest size. A coupling is the size of eQVzz/h, for the isotope's tabulated quadrupole moment Q (Stone, IAEA, INDC(NDS)-0833, 2021).", "Spin–orbit coupling is left out, which can move the gradients at and beside Lu. In our tests it moved some heavy elements' by next to nothing, and Bi's in Bi₂Se₃ by over half."], "caution": "Some of these results are doubtful; see the notes after them.", "structure": {"cell": {"a": 5.36, "c": 3.101}, "sites": [["Lu", "1a", 0, 0, 0], ["Rh", "3g", 0.5, 0, 0.5], ["B", "2c", "1/3", "2/3", 0]], "relaxed_in": "r²SCAN", "starting_structure": "a calculated one from the Materials Project"}, "values": {"sites": {"Lu": {"Vzz_1e21_V_per_m2": 14.0, "asymmetry": 0.0, "isotope": "175Lu", "quadrupole_coupling_size_MHz": 1179, "highest_NQR_line_MHz": 253}, "Rh": {"Vzz_1e21_V_per_m2": 7.16, "asymmetry": 0.79}, "B": {"Vzz_1e21_V_per_m2": -0.49, "asymmetry": 0.0, "Vzz_axis": "along c", "isotope": "11B", "quadrupole_coupling_size_MHz": 0.477, "highest_NQR_line_MHz": 0.238}}}, "ground_state": {"method": "r²SCAN", "program": "dft", "energy_above_hull_meV_per_atom": 2, "magnetic_order": "none"}, "notes_on_the_results": {"notes": ["By Löwdin's projections, B's p orbital along the axis of Vzz holds 0.86 electrons, and the two across it 0.83 each on average. These counts move charge from anions to cations, so they compare only between sites with like neighbours, and to about 0.03 electron. In our tests an imbalance of under 0.2 electron followed the gradient poorly.", "At Lu and Rh, a coarser mesh of k-points may change the gradient by up to a quarter, or by 0.04 × 10²¹ V/m² where it is small."]}, "run_times": {"this_property": ["r²SCAN single point with electric field gradients, 2 runs (6 atoms): 19 s (2,880 k-points) and 30 s (5,850 k-points) on 4 vCPUs (AMD EPYC).", "r²SCAN single point (6 atoms, 1,296 k-points): 14 s on 4 vCPUs (AMD EPYC).", "Together these used 4.2 vCPU-minutes."]}}